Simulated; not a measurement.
{"formula": "Rb2Ag2PaTe4", "space_group": "C2/m", "property": "orbital make-up of the electronic states", "method": {"name": "r²SCAN+rVV10, with Löwdin's projections of the states", "program": "our DFT code", "known_error": "In our tests on 61 crystals, our DFT code and VASP agreed within 0.05 eV on a centre and 1 point on a share nine times in ten, but another choice of orbitals often changes a share by 10 to 60% of itself, and typically moves a centre by 0.1 eV, or by 0.3 for an early metal's d and 0.7 for a metal's p."}, "notes": ["Our DFT code projects the states on free atoms' orbitals, made orthogonal by Löwdin's method, and our own script averages over energy, so counts and shares are approximate.", "A shell's centre is the mean energy of the middle 80% of its filled states, over all its element's atoms, and its marks are the means around their 10% and 90% points. Its count includes its share of the bonds, so a formally empty shell has one too.", "Energies are from the valence-band top, and states are counted down to −12 eV, or −17 for Rb 4p, Pa 6d, Te 5s and Te 5p. A shell may have gaps between its marks, so its centre is a mean and needn't be a level. Weight in a distant band can pull a mark far out, and the centre too.", "In reality the 5f states of Pa are much changed by spin–orbit coupling and by correlation, which are left out, so their figures are only a rough guide.", "The shares of the highest filled and the lowest empty state are means over any states that are degenerate with them. Those within 0.3 eV can differ, since a flatter band nearby can outweigh that state.", "The rest of the states lies in shells that aren't named, such as most elements' outer s, or in no orbital, as between the atoms. Most metals' empty p shells aren't projected on, so their neighbours' counts and shares take in part of that weight.", "The d shell of Pa is wide enough to take in part of the neighbours' states, so its weight in the filled states can be too high.", "These states are calculated without spin–orbit coupling, which would split Rb 4p and Te 5p.", "The remaining notes are on the crystal's structure and ground state.", "Few compounds of Pa have been made, so a missing competing phase is likelier than usual.", "A partly filled 5f shell has several states in r²SCAN, and a calculation can end in one that is up to 0.1 eV per atom above the lowest, with another gap and another ranking of the magnetic orders.", "With moments on an open 5f shell, the gap in r²SCAN+rVV10 was typically one to two thirds of HSE06's in our tests, both without spin–orbit coupling, which may narrow them.", "With spin–orbit coupling a gap in r²SCAN+rVV10 is usually too narrow, so it needn't be nearer the real one than the gap without.", "r²SCAN+rVV10 can choose the wrong magnetic order, or give one to a crystal that really has none."], "caution": "The crystal's structure or ground state is in some doubt; see the notes after the results.", "structure": {"cell": {"a": 16.398, "b": 4.522, "c": 8.607, "beta": 109.73}, "sites": [["Rb", "4i", 0.1347, 0, 0.5721], ["Ag", "4i", 0.3152, 0, 0.0116], ["Pa", "2a", 0, 0, 0], ["Te", "4i", 0.1964, 0, 0.196], ["Te", "4i", 0.4861, 0, 0.24]], "relaxed_in": "r²SCAN+rVV10", "starting_structure": "a calculated one from the Alexandria database"}, "values": {"filled_shells": {"Rb 4p": {"electrons_per_atom": 6.0, "centre_eV": -11.89, "lower_mark_eV": -12.1, "upper_mark_eV": -11.4}, "Ag 4d": {"electrons_per_atom": 9.9, "centre_eV": -4.4, "lower_mark_eV": -5.0, "upper_mark_eV": -2.8}, "Pa 6d": {"electrons_per_atom": 2.5, "centre_eV": null, "lower_mark_eV": null, "upper_mark_eV": -1.8}, "Pa 5f": {"electrons_per_atom": 1.9, "centre_eV": -0.66, "lower_mark_eV": -2.5, "upper_mark_eV": 0.0}, "Te 5s": {"electrons_per_atom": 1.7, "centre_eV": -11.03, "lower_mark_eV": -11.8, "upper_mark_eV": -9.3}, "Te 5p": {"electrons_per_atom": 4.7, "centre_eV": -2.52, "lower_mark_eV": -4.5, "upper_mark_eV": -1.1}}, "shares_within_0.3_eV_of_the_valence_band_top_percent": {"Pa 5f": 98, "Te 5p": 1, "Ag 4d": 1}, "shares_within_0.3_eV_of_the_conduction_band_bottom_percent": {"Pa 5f": 77, "Pa 6d": 12, "Te 5p": 6, "Te 5s": 1, "the rest": 4}, "shares_of_the_highest_filled_state_percent": {"Pa 5f": 98, "Te 5p": 1, "Ag 4d": 1}, "shares_of_the_lowest_empty_state_percent": {"Pa 6d": 78, "Te 5p": 7, "the rest": 13}}, "ground_state": {"method": "r²SCAN+rVV10", "program": "our DFT code", "energy_above_hull_meV_per_atom": 0, "magnetic_order": "antiferromagnetic"}, "notes_on_the_results": {"notes": ["Part of Pa 6d lies far down, among the s bands, which pull its lower mark down to −10.8 eV, and can pull its centre too, which comes out at −3.79 eV, so neither is given as a value.", "The highest energy at which Rb 4p holds most of the states is −11.72 eV, with no empty range between that and the next filled states.", "The remaining notes are on the crystal's structure and ground state.", "The ground state's moments on protactinium are the spins alone, without the orbital moments that spin–orbit coupling brings. The real moments on protactinium, and their order, may be quite different, or they may vanish.", "The ground state's band edges weren't searched for again with spin–orbit coupling, so its gap with that may be too wide."]}, "run_times": {"this_property": ["Our DFT code, r²SCAN+rVV10 single point with density of states (18 atoms, 4×4×4 k-mesh, 7×7×7 k-mesh for the density of states, spin-polarised): 14 min on 32 vCPUs (Intel Xeon)."]}}